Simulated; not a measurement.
{"formula": "Ru6ZnGa5", "space_group": "Cmmm", "property": "electric field gradients and quadrupole couplings", "method": {"name": "r²SCAN", "program": "dft", "known_error": "In our tests on 74 crystals, none a known magnet or with a U, 83 quadrupole couplings lay typically 10% from the measured ones, but small ones can be far off, and in four salts with nearly degenerate d orbitals Fe's Mössbauer splittings were mostly 1.6 to 3 times too large."}, "notes": ["The gradients are for atoms at rest. Vzz is the tensor's principal value of largest size. A coupling is the size of eQVzz/h, for the isotope's tabulated quadrupole moment Q (Stone, IAEA, INDC(NDS)-0833, 2021). A site's number counts its element's sites in the structure's order.", "The gradients are those of the magnetic state, whose order, uneven filling of the orbitals or slight distortion can give a site a gradient or an asymmetry that the structure's symmetry forbids. Where it makes a site's atoms differ, the largest is given. An NQR line leaves out the hyperfine field of that order, which would split it."], "caution": "Some of these results are doubtful; see the notes after them.", "values": {"sites": {"Ru1": {"Vzz_1e21_V_per_m2": null}, "Ru2": {"Vzz_1e21_V_per_m2": null}, "Zn": {"Vzz_1e21_V_per_m2": 0.04, "asymmetry": 0.93, "isotope": "67Zn", "quadrupole_coupling_size_MHz": 0.123, "highest_NQR_line_MHz": 0.033}, "Ga1": {"Vzz_1e21_V_per_m2": 1.52, "asymmetry": 0.28, "Vzz_axis": "along b", "isotope": "69Ga", "quadrupole_coupling_size_MHz": 6.28, "highest_NQR_line_MHz": 3.18}, "Ga2": {"Vzz_1e21_V_per_m2": 0.55, "asymmetry": 0.03, "Vzz_axis": "along c", "isotope": "69Ga", "quadrupole_coupling_size_MHz": 2.25, "highest_NQR_line_MHz": 1.13}, "Ga3": {"Vzz_1e21_V_per_m2": 0.51, "asymmetry": 0.93, "Vzz_axis": "along a", "isotope": "69Ga", "quadrupole_coupling_size_MHz": 2.1, "highest_NQR_line_MHz": 1.19}}}, "structure": {"cell": {"a": 4.241, "b": 12.727, "c": 5.999}, "sites": [["Ru", "4k", 0, 0, 0.2549], ["Ru", "8n", 0, 0.3317, 0.2502], ["Zn", "2b", 0.5, 0, 0], ["Ga", "2c", 0.5, 0, 0.5], ["Ga", "4i", 0, 0.1635, 0], ["Ga", "4j", 0, 0.1669, 0.5]], "relaxed_in": "r²SCAN", "starting_structure": "a calculated one from the Alexandria database"}, "ground_state": {"method": "r²SCAN", "program": "dft", "energy_above_hull_meV_per_atom": 34, "magnetic_order": "ferromagnetic", "kind_of_order_is_decided_in_this_method": false}, "notes_on_the_results": {"notes": ["In 10²¹ V/m², Vzz comes out as +0.65 (asymmetry 0.06) at Ru1 and −0.37 (asymmetry 0.62) at Ru2. That isn't given as a value, since it changes much with the k-points.", "By Löwdin's projections, Ga1's p orbital along the axis of Vzz holds 0.71 electrons, and the two across it 0.78 each on average; Ga2's p orbital along the axis of Vzz holds 0.72 electrons, and the two across it 0.78 each on average; Ga3's p orbital along the axis of Vzz holds 0.72 electrons, and the two across it 0.73 each on average. These counts move charge from anions to cations, so they compare only between sites with like neighbours, and to about 0.03 electron. In our tests an imbalance of under 0.2 electron followed the gradient poorly.", "At Zn, a coarser mesh of k-points may change the gradient by up to a quarter, or by 0.04 × 10²¹ V/m² where it is small.", "Where the asymmetry is near 1, Vzz's sign and axis say little.", "The remaining notes are on the crystal's structure and ground state.", "The magnetic order is undecided, since the lowest states are too close to rank with confidence. DFT often gives a metal weak moments that the real one lacks, so this one's may not be real.", "The ground state leaves out spin–orbit coupling, which is strong on Ru, and can change or remove the moments, and with them the order and any gap."]}, "run_times": {"this_property": ["r²SCAN single point with electric field gradients, 2 runs (12 atoms, spin-polarised): 18 s (540 k-points) and 45 s (1,152 k-points) on 16 vCPUs (AMD EPYC).", "r²SCAN single point (12 atoms, 540 k-points, spin-polarised): 38 s on 16 vCPUs (AMD EPYC).", "Together these used 27 vCPU-minutes."]}}